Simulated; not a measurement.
{"formula": "Nb2VSn", "space_group": "P4_2/mmc", "property": "electric field gradients and quadrupole couplings", "method": {"name": "r²SCAN", "program": "dft", "known_error": "In our tests on 74 crystals, none a known magnet or with a U, 83 quadrupole couplings lay typically 10% from the measured ones, but small ones can be far off, and in four salts with nearly degenerate d orbitals Fe's Mössbauer splittings were mostly 1.6 to 3 times too large."}, "notes": ["The gradients are for atoms at rest. Vzz is the tensor's principal value of largest size. A coupling is the size of eQVzz/h, for the isotope's tabulated quadrupole moment Q (Stone, IAEA, INDC(NDS)-0833, 2021).", "Spin–orbit coupling is left out, which can move the gradients at and beside Sn. In our tests it moved some heavy elements' by next to nothing, and Bi's in Bi₂Se₃ by over half.", "The gradients are those of the magnetic state, whose order, uneven filling of the orbitals or slight distortion can give a site a gradient or an asymmetry that the structure's symmetry forbids. Where it makes a site's atoms differ, the largest is given. An NQR line leaves out the hyperfine field of that order, which would split it.", "The remaining notes are on the crystal's structure and ground state.", "r²SCAN can give a metal moments that are too large, or that the real one lacks, and can choose the wrong order."], "caution": "Some of these results are doubtful; see the notes after them.", "values": {"sites": {"Nb": {"Vzz_1e21_V_per_m2": 5.28, "asymmetry": 0.58, "Vzz_axis": "at right angles to c (towards a neighbouring Nb)", "isotope": "93Nb", "quadrupole_coupling_size_MHz": 40.9, "highest_NQR_line_MHz": 6.62}, "V": {"Vzz_1e21_V_per_m2": -0.43, "asymmetry": 0.0, "isotope": "51V", "quadrupole_coupling_size_MHz": 0.546, "highest_NQR_line_MHz": 0.117}, "Sn": {"Vzz_1e21_V_per_m2": 4.14, "asymmetry": 0.65}}}, "structure": {"cell": {"a": 5.23, "c": 5.22}, "sites": [["Nb", "4j", 0.2475, 0, 0], ["V", "2f", 0.5, 0.5, 0.25], ["Sn", "2c", 0, 0.5, 0]], "relaxed_in": "r²SCAN", "starting_structure": "a calculated one from the Open Quantum Materials Database"}, "ground_state": {"method": "r²SCAN", "program": "dft", "energy_above_hull_meV_per_atom": 44, "magnetic_order": "antiferromagnetic"}, "notes_on_the_results": {"notes": ["By Löwdin's projections, Nb's d orbitals hold 4.46 electrons, and dxy + dx²−y² − (dxz + dyz)/2 − dz² is −0.08, with z along the axis of Vzz. These counts move charge from anions to cations, so they compare only between sites with like neighbours, and to about 0.03 electron. A positive imbalance makes Vzz more positive, but uneven p orbitals, which aren't counted, often outweigh it.", "At V and Sn, a coarser mesh of k-points may change the gradient by up to a quarter, or by 0.04 × 10²¹ V/m² where it is small."]}, "run_times": {"this_property": ["r²SCAN single point with electric field gradients, 2 runs (16 atoms, spin-polarised): 29 s (300 k-points) and 52 s (648 k-points) on 16 vCPUs (Intel Xeon).", "r²SCAN single point (16 atoms, 320 k-points, spin-polarised): 37 s on 16 vCPUs (Intel Xeon).", "Together these used 31 vCPU-minutes."]}}